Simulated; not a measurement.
{"formula": "InAlN2", "space_group": "Pna2_1", "property": "point defect", "of": {"defect": "N vacancy", "site": ["N", "4a", 0.1042, 0.147, 0.4061]}, "method": {"name": "r²SCAN supercell at one k-point, searched from several starting structures in PBEsol, corrected for its size, and set against HSE06's band edges", "program": "VASP 6.6.1, with our DFT code for the band edges and the permittivity, and pydefect 0.10.1 for the correction", "known_error": "Seven anion vacancies' levels were 0.6 eV from measured ones on average; formation energies were 0.5 eV off for Schottky and Frenkel pairs, nearly all in halides, and a like calculation of neutral oxygen vacancies was 0.8 eV off."}, "notes": ["The remaining notes are on the crystal's structure and ground state.", "The gap in r²SCAN is typically 20 to 30% too narrow, by our tests."], "caution": "Some of these results are doubtful; see the notes after them.", "structure": {"cell": {"a": 5.714, "b": 6.646, "c": 5.359}, "sites": [["In", "4a", 0.0908, 0.1235, 0], ["Al", "4a", 0.0761, 0.6256, 0.0028], ["N", "4a", 0.0596, 0.6032, 0.3545], ["N", "4a", 0.1042, 0.147, 0.4061]], "relaxed_in": "r²SCAN", "starting_structure": "a calculated one from the Materials Project"}, "values": {"host_band_gap_eV": 2.78, "stable_charges": [3, 2, 1, 0], "transition_levels": [{"charges": "+3/+2", "above_valence_band_eV": 0.62, "below_conduction_band_eV": 2.16}, {"charges": "+2/+1", "above_valence_band_eV": 0.68, "below_conduction_band_eV": 2.1}, {"charges": "+1/0", "above_valence_band_eV": 2.75, "below_conduction_band_eV": 0.03, "kind": "shallow donor"}], "formation_energy_with_fermi_level_at_valence_band_top_eV": {"+3": -0.83, "+2": -0.21, "+1": 0.47, "0": 3.22}, "formation_energy_with_fermi_level_in_mid_gap_eV": 1.86, "growth_for_these_energies": {"chemical_potentials_from_elements_at_0_K_eV": {"N": -0.2}, "in_equilibrium_with": ["the phases into which the crystal would decompose, in its place", "elemental In", "solid AlN from the Materials Project"]}, "unpaired_electrons": {"+3": 0, "+2": 1, "+1": 0}, "capture_of_a_carrier": {"charge_before": 2, "captures": "electron", "zero_phonon_line_eV": 2.1, "relaxation_energy_eV": 0.76, "mean_phonon_energy_meV": 39, "huang_rhys_factor": 19.6, "classical_barrier_to_nonradiative_capture_eV": 0.58, "emission_peak_if_radiative_eV": 1.33, "emission_width_at_300_K_eV": 0.51}}, "ground_state": {"method": "r²SCAN", "program": "our DFT code", "energy_above_hull_meV_per_atom": 14, "magnetic_order": "none"}, "notes_on_the_results": {"notes": ["Charges from +3 to −1 were calculated, in a supercell of 64 atoms whose images lie 10.3 Å apart. There, at one mean-value k-point, away from Γ, VASP relaxed 14 defect structures with PBEsol, and then, with r²SCAN, the best at each charge that the defect held. A relaxation stops, often at its first step in the second functional, once it is predicted to gain under 4 meV more in the first or 8 meV in the second, and that gain is counted. One that runs out of steps may have up to 50 meV left. The size correction (after Kumagai and Oba) uses a static permittivity of 9.7 to 11.2 by axis. Of two sites it is on the one that is lowest at a charge of +3, by 0.03 eV in PBEsol. Its other charges were started only there, and on another site its levels may differ.", "Aligned by the mean electrostatic potential, HSE06's valence-band top lies 0.59 eV below r²SCAN's, and its conduction-band bottom 0.12 eV above r²SCAN's, whose gap is 2.07 eV with the supercell's settings. Unless it is said below, a deep level stays put while those edges move, so its depth changes by that edge's shift.", "The level (+1/0) is shallow: no deeper state of its electron was found by a search that began in PBEsol, and a hydrogen-like model with a calculated band mass of 0.23 free-electron masses binds it by roughly 0.03 eV.", "At a charge of +3, its 2 nearest Al (at first 1.90 Å away) move about 0.45 Å outwards, and its 2 nearest In (at first 2.18 Å away) move about 0.4 Å outwards. At a charge of +2, with one unpaired electron and 43% of the atoms' spin on two In and two N, its 2 nearest Al (at first 1.90 Å away) move about 0.35 Å outwards, and its 2 nearest In (at first 2.18 Å away) move about 0.1 Å outwards. At a charge of +1, its 2 nearest Al (at first 1.90 Å away) move about 0.25 Å outwards, and its 2 nearest In (at first 2.18 Å away) move about 0.1 Å inwards.", "By these energies the crystal can't form from N₂ at 1000 K and 1 bar (−1.03 eV for N), so, of the growths that its competing phases allow, the one that needs the least of that gas is taken, whether or not it is the best. These energies put the crystal 14 meV per atom above its competing phases of other formulas, which is within the functional's error, so it is taken as level with them, which narrows the chemical potentials' range or fixes them.", "At a charge of +2 the defect can capture an electron from the conduction-band bottom, which frees 2.10 eV. The atoms then move, by 3.7 amu^½ Å in mass-weighted distance, and give 0.76 eV to phonons, so the emission peaks at 1.33 eV. Of that relaxation, 0.14 eV is the correction for the cell's size, mostly for the ions' polarisation beyond it. The motion and its forces are only those within the cell. By the forces that set off that motion, the phonons' mean energy is 39 meV, and so the Huang–Rhys factor is 20. That makes the band 0.41 eV wide at half its height in the cold, and 0.51 eV at 300 K. The two states' parabolas cross 0.58 eV up, which is the classical barrier to capture without light. Any error in HSE06's gap passes into these energies. Stiff modes rule the phonons' mean energy, so the Huang–Rhys factor is a lower bound. In our tests in GaN, this method's emission peaks were 0.15 to 0.9 eV too low.", "No search was made for a distortion that traps its electron on the host's atoms, and one so light is taken to stay free.", "With the Fermi level at the valence-band top, the formation energy is 7.13 eV at a charge of −1. By these runs that charge is never stable, and in a larger cell the defect may not keep it.", "With the Fermi level less than 0.28 eV above the valence-band top its energy is below zero, so it would form until it had pushed the Fermi level back.", "The charge +2 is stable by only 0.03 eV, which is within this method's error, so it may not be stable at all. HSE06 often makes so wide a gap too narrow, by a few tenths of an eV or, in the widest, by over 2 eV, so levels may lie further from one edge or both than is given, and one just inside the true gap may be missed. The edges' error also passes into the formation energies of charged states, and of those with a shallow or localised carrier."]}, "run_times": {"this_property": ["Our DFT code, r²SCAN single point (16 atoms, 48 k-points): 12 s on 4 vCPUs (Intel Xeon 6975P-C).", "Our DFT code, HSE06 single point with band energies (16 atoms, 54 k-points, bands at 2 k-points): 54 s on 16 vCPUs (AMD EPYC).", "Our DFT code, r²SCAN single point with band energies (16 atoms, 108 k-points, bands at 4 k-points): 10 s on 4 vCPUs (AMD EPYC 9R45).", "Our DFT code, r²SCAN DFPT Γ-point phonons, permittivity and Born charges with their ground state (16 atoms, 72 k-points, further k-points of its own for the field's response): 5 s on one H100 GPU.", "pydefect, finite-size charge corrections, 18 runs: 2 to 3 s each on 4 vCPUs, summing to 45 s.", "Its runs, timed or not, include those on the perfect crystal, and any on an element, but not those behind its hull of competing phases."]}}